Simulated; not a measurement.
{"formula": "Ca4Si2O7F2", "space_group": "P2_1/c", "property": "point defect", "of": {"defect": "O vacancy", "site": ["O", "4e", 0.3024, 0.5447, 0.8374]}, "method": {"name": "r²SCAN supercell at one k-point, searched from several starting structures in PBEsol, corrected for its size, and set against HSE06's band edges", "program": "VASP 6.6.1, with our DFT code for the band edges and the permittivity, and pydefect 0.10.1 for the correction", "known_error": "Seven anion vacancies' levels were 0.6 eV from measured ones on average; formation energies were 0.5 eV off for Schottky and Frenkel pairs, nearly all in halides, and a like calculation of neutral oxygen vacancies was 0.8 eV off."}, "notes": ["The remaining notes are on the crystal's structure and ground state.", "The gap in r²SCAN is typically 20 to 30% too narrow, by our tests."], "caution": "Some of these results are doubtful; see the notes after them.", "values": {"host_band_gap_eV": 6.45, "stable_charges": null, "transition_levels": [{"charges": "+2/0", "above_valence_band_eV": 3.93, "below_conduction_band_eV": 2.52}], "formation_energy_with_fermi_level_at_valence_band_top_eV": {"+2": null, "+1": -2.22, "0": 1.06}, "formation_energy_with_fermi_level_in_mid_gap_eV": null, "growth_for_these_energies": {"favours_the_defect": "most", "chemical_potentials_from_elements_at_0_K_eV": {"O": -4.96}, "in_equilibrium_with": ["elemental Si", "solid CaF₂ from the Materials Project", "solid Ca₂SiO₄ from the Materials Project"]}, "opposite_growth": {"chemical_potentials_from_elements_at_0_K_eV": {"O": -1.1}, "in_equilibrium_with": ["O₂ gas at 1000 K and 1 bar"], "adds_to_formation_energy_eV": 3.86}}, "structure": {"cell": {"a": 7.524, "b": 10.527, "c": 10.88, "beta": 109.5}, "sites": [["Ca", "4e", 0.0296, 0.0847, 0.3159], ["Ca", "4e", 0.1639, 0.6326, 0.586], ["Ca", "4e", 0.3298, 0.1351, 0.9239], ["Ca", "4e", 0.4703, 0.5964, 0.2007], ["Si", "4e", 0.227, 0.194, 0.6326], ["Si", "4e", 0.3477, 0.6918, 0.8778], ["O", "4e", 0.0887, 0.2358, 0.4904], ["O", "4e", 0.2184, 0.0467, 0.67], ["O", "4e", 0.2291, 0.2187, 0.2559], ["O", "4e", 0.2209, 0.7195, 0.2599], ["O", "4e", 0.3024, 0.5447, 0.8374], ["O", "4e", 0.3612, 0.7324, 0.0242], ["O", "4e", 0.4363, 0.2292, 0.6209], ["F", "4e", 0.0748, -0.0005, 0.8968], ["F", "4e", 0.4274, 0.505, 0.6003]], "relaxed_in": "r²SCAN", "starting_structure": "a measured one from the Crystallography Open Database"}, "ground_state": {"method": "r²SCAN", "program": "our DFT code", "energy_above_hull_meV_per_atom": 0, "magnetic_order": "none"}, "notes_on_the_results": {"notes": ["Charges from +2 to 0 were calculated, in a supercell of 120 atoms whose images lie 11.0 Å apart. There, at one mean-value k-point, away from Γ, VASP relaxed about 14 defect structures with PBEsol, and then, with r²SCAN, the best at each charge that the defect held. A relaxation stops, often at its first step in the second functional, once it is predicted to gain under 4 meV more in the first or 8 meV in the second, and that gain is counted. One that runs out of steps may have up to 50 meV left. The size correction (after Kumagai and Oba) uses a static permittivity of 7.8 to 9.0 by axis. Of three sites it is on the one that is lowest at a charge of +2, by 0.39 and 0.55 eV in PBEsol. Its other charges were started only there, and on another site its levels may differ. Of the seven sites that O has, only three were calculated.", "Aligned by the mean electrostatic potential, HSE06's valence-band top lies 0.79 eV below r²SCAN's, and its conduction-band bottom 0.30 eV above r²SCAN's, whose gap is 5.36 eV with the supercell's settings. Unless it is said below, a deep level stays put while those edges move, so its depth changes by that edge's shift.", "The level (+2/0) takes more than one electron at once (negative U), and there the charge +1 lies 0.65 eV higher.", "At a charge of +2, one O atom nearby moves 2.1 Å, to lie between two empty sites, and then has 1 Si at 1.59 Å and 2 Ca at 2.33 to 2.37 Å, while 2 other O atoms move 2.0 to 2.1 Å towards the site. At a charge of 0, its nearest Si (at first 1.61 Å away) moves about 0.2 Å inwards.", "No run was made at a negative charge, since the search stops where PBEsol shows no level of the defect's own for more electrons, so such a state isn't ruled out.", "F₂ and O₂ are taken as no richer than at 1000 K and 1 bar, and all else is at 0 K. With the Fermi level near enough to the valence-band top its energy is below zero, so it would form until it had pushed the Fermi level back.", "Only the nearest neighbours are listed, so longer bonds may be left out. HSE06 often makes so wide a gap too narrow, by a few tenths of an eV or, in the widest, by over 2 eV, so levels may lie further from one edge or both than is given, and one just inside the true gap may be missed. The edges' error also passes into the formation energies of charged states, and of those with a shallow or localised carrier.", "At +2 the search also started with the cation that has lost its O bonded to another anion nearby. The sites were compared without such starts, which only the reported one had. Where that left a charge with several likely forms, r²SCAN relaxed each, and chose among them. A lower form that none of the starts leads to isn't ruled out.", "Separate calculations, on this crystal or similar ones, suggest that, at a charge of +2, the vacancy may have a lower structure than this search found, in which an atom of another element has left its own site for the empty one. So the values that this is estimated to change most aren't given, and others may be off by some tenths of an eV. The other values and notes are for the structures that were found, which may persist behind a barrier that wasn't calculated."]}, "run_times": {"this_property": ["Our DFT code, r²SCAN single point (60 atoms, 20 k-points): 13 s on 16 vCPUs (AMD EPYC).", "Our DFT code, HSE06 single point with band energies (60 atoms, 6 k-points, bands at 1 k-point): 3.2 min on 32 vCPUs (AMD EPYC).", "Our DFT code, r²SCAN single point with band energies (60 atoms, 24 k-points, bands at 4 k-points): 23 s on 16 vCPUs (AMD EPYC).", "Our DFT code, r²SCAN DFPT Γ-point phonons, permittivity and Born charges with their ground state (60 atoms, 20 k-points, further k-points of its own for the field's response): 6.3 min on 16 vCPUs (AMD EPYC).", "pydefect, finite-size charge corrections, 15 runs: 2 to 4 s each on 4 vCPUs (AMD EPYC), summing to 45 s.", "Its runs, timed or not, include those on the perfect crystal, and any on an element, but not those behind its hull of competing phases."]}}